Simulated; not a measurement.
{"formula": "Dy3BeCrS7", "space_group": "P6_3", "property": "dielectric response", "method": {"name": "r²SCAN finite displacements for the vibrations and the Born charges, by forces and Berry phases, and HSE06 perturbation theory for the electronic permittivity, at 0 K, in its magnetic order", "program": "our DFT code", "known_error": "In our tests of this method on magnetic insulators in which HSE06 gave a value, most of them with a U, the electronic permittivity was typically 5% from the measured one (12 crystals, whose mean errors reached 10%), and the static one typically 7% (15, many measured at room temperature, whose mean errors reached 21%), but no tested crystal had 4f in the core."}, "notes": ["Perturbation theory here doesn't take r²SCAN with spin, so the electronic permittivity is HSE06's, on the same structure.", "The indices and the reflectance, at normal incidence, hold well below the gap and above the vibrations, and the polarisability is by Clausius and Mossotti's relation. A single permittivity is a mean over directions, and the single index and the reflectance follow from the mean electronic permittivity. The principal indices are listed lowest first, and the birefringence is their spread.", "Tensors have x along a and y in the plane of a and b, and a Born tensor is that of the atom at its site's listed position, with a row for each direction of the field. An element's sites are numbered in the structure's order.", "The listed frequencies are harmonic, at Γ and transverse, with each degenerate set given once. Stability away from Γ wasn't calculated.", "The static permittivity is for a cell that keeps its shape, so it leaves out any part from a piezoelectric strain.", "The remaining notes are on the crystal's structure and ground state.", "Dy is calculated as trivalent, with its 4f electrons held in the core, so their moment and levels are left out. Its PAW file is pslibrary's, regenerated with an added f projector that was set by agreement with VASP.", "r²SCAN can choose the wrong magnetic order, or give one to a crystal that really has none."], "caution": "Some of these results are doubtful; see the notes after them.", "values": {"static_permittivity": 14.9, "electronic_permittivity": 6.68, "ionic_permittivity": 8.2, "refractive_index": 2.59, "principal_refractive_indices": [2.555, 2.555, 2.645], "birefringence": 0.09, "reflectance_below_the_gap": 0.195, "electronic_polarisability_Å3_per_formula_unit": 37.1, "static_permittivity_tensor": [[15.0, 0, 0], [0, 15.0, 0], [0, 0, 14.6]], "electronic_permittivity_tensor": [[6.53, 0, 0], [0, 6.53, 0], [0, 0, 7.0]], "born_charges_e": [{"site": "Dy", "mean": 4.02, "tensor": [[3.55, -0.21, 0.2], [-0.12, 4.87, 0.66], [0.23, 0.24, 3.64]]}, {"site": "Be", "mean": 1.68, "tensor": [[1.48, 0.02, 0], [-0.02, 1.48, 0], [0, 0, 2.09]]}, {"site": "Cr", "mean": 2.17, "tensor": [[1.37, -0.02, 0], [0.02, 1.37, 0], [0, 0, 3.76]]}, {"site": "S1", "mean": -2.35, "tensor": [[-2.27, 0.02, 0], [-0.02, -2.27, 0], [0, 0, -2.51]]}, {"site": "S2", "mean": -2.11, "tensor": [[-1.75, 0.01, 0.09], [-0.09, -1.97, -0.57], [0.02, -0.32, -2.61]]}, {"site": "S3", "mean": -2.41, "tensor": [[-2.59, 0.24, 0.46], [0.27, -2.5, -0.07], [0.46, -0.19, -2.14]]}], "infrared_active_frequencies_cm-1": [55, 80, 91, 97, 134, 154, 167, 168, 197, 226, 226, 240, 254, 267, 272, 301, 317, 331, 337, 352, 505, 531], "permittivity_that_each_adds": [0.01, 0.01, 0.62, 0.46, 1.43, 0.03, 2.26, 0.21, 0.61, 0.23, 0.13, 0.14, 0.02, 0.33, 0.69, 0.43, 0.02, 0.03, 0.06, 0.03, 0.25, 0.17], "other_optical_frequencies_cm-1": [65, 73, 82, 90, 107, 132, 178, 184, 189, 207, 219, 221, 234, 245, 254, 275, 287, 296, 303, 324, 334, 348, 522, 542], "highest_polar_longitudinal_frequency_cm-1": 555}, "structure": {"cell": {"a": 9.552, "c": 6.016}, "sites": [["Dy", "6c", 0.1552, 0.3949, 0], ["Be", "2b", "1/3", "2/3", 0.4127], ["Cr", "2a", 0, 0, 0.3301], ["S", "2b", "1/3", "2/3", 0.7629], ["S", "6c", 0.096, 0.2275, 0.5863], ["S", "6c", 0.1005, 0.5785, 0.2788]], "relaxed_in": "r²SCAN", "starting_structure": "a calculated one from the Materials Project"}, "ground_state": {"method": "r²SCAN", "program": "our DFT code", "energy_above_hull_meV_per_atom": 43, "magnetic_order_without_4f_moments": "antiferromagnetic"}, "notes_on_the_results": {"notes": ["Of the 8.20 that the ions add to the mean permittivity, 2.26 comes from the vibration at 167 cm⁻¹ (kinetic energy 73% S and 16% Dy), 1.43 from that at 134 cm⁻¹ (39% S, 32% Dy and 29% Cr) and 0.69 from that at 272 cm⁻¹ (51% Cr and 49% S). The lowest vibration that adds 0.1 or more is at 91 cm⁻¹ (83% Dy), and adds 0.62. The polar vibrations' mean frequency, weighted by what each adds and taken over inverse squares, is 155 cm⁻¹.", "The lowest optical vibration's kinetic energy is 89% Dy and 10% S, and the highest one's 89% Be and 11% S.", "Where the gap without exact exchange is narrow or closed, as it is here, HSE06's electronic permittivity can be far off.", "For comparison, the crystal was relaxed again and calculated wholly in PBEsol, with a U of 2.8 eV on Cr. Its volume there is 4.1% smaller. Its gap on the k-mesh is then 1.02 eV. That gives a mean electronic permittivity of 8.92 and a static one of 16.6, with the lowest vibration at 50 cm⁻¹. That relaxation, and any run in PBEsol with phonons or Berry phases, count in this record's times, but not in its values.", "The remaining notes are on the crystal's structure and ground state.", "Without a U, the gap in r²SCAN of a compound with moments on an open d shell can be several times too narrow."]}, "run_times": {"this_property": ["Our DFT code, r²SCAN finite-difference Γ-point phonons with their ground state (24 atoms, 80 k-points, spin-polarised): 41 min on 16 vCPUs (AMD EPYC).", "Our DFT code, r²SCAN single point with Berry-phase polarisation, 25 runs (24 atoms, 96 k-points, spin-polarised): 25 to 85 s each on 16 vCPUs (AMD EPYC), summing to 26 min.", "Our DFT code, HSE06 single point (24 atoms, 36 k-points, spin-polarised): 12 min on 16 vCPUs (AMD EPYC).", "Our DFT code, HSE06 DFPT permittivity and Born charges with their ground state (24 atoms, 36 k-points, spin-polarised): 5.4 h on 32 vCPUs (AMD EPYC).", "Our DFT code, PBEsol+U single point (24 atoms, 36 k-points, spin-polarised): 60 s on 4 vCPUs (AMD EPYC).", "Our DFT code, PBEsol+U single point (24 atoms, 112 k-points, spin-polarised): 37 s on 16 vCPUs (AMD EPYC).", "Our DFT code, PBEsol+U relaxation (24 atoms, 36 k-points, spin-polarised, 8 steps): 2.1 min on 16 vCPUs (AMD EPYC).", "Our DFT code, PBEsol+U single point with band energies, 3 runs (24 atoms, 112 k-points, spin-polarised): from 38 s (bands at 4 k-points) to 69 s (bands at 59 k-points) on 16 vCPUs (AMD EPYC), summing to 2.6 min.", "Our DFT code, PBEsol+U DFPT Γ-point phonons, permittivity and Born charges with their ground state (24 atoms, 96 k-points, 288-point k-mesh for the field's response in a reduced basis, spin-polarised): 50 min on 32 vCPUs (AMD EPYC).", "Together these used 220 vCPU-hours."]}}